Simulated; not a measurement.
{"material": "amorphous SiO₂/largely crystalline HfO₂ with an oxide layer of 75% Na and 25% Ga", "family": "dipole layers between amorphous silica and largely crystalline hafnia", "design": {"dopant": "Ga", "codopant": "Na", "share": 75}, "added_cations_1e14_per_cm2": {"Ga": 1.81, "Na": 5.44}, "method": "Learned potentials made this structure. NEP89 quenched the two films, and PET-MAD relaxed them, and then, with every mass set to 25 u, melted the middle of the stack at 5000 K, held it at 3200 K for 4.5 ps, cooled it to 1400 K in 9 ps and then to 100 K, and relaxed it. r²SCAN at 500 eV (PAW, Γ point, dipole correction) then relaxed it for up to 12 steps, towards 0.12 eV/Å. Atoms tagged 0 stayed where the potentials put them, and those tagged 2 moved as one body. The undoped stacks' and crystalline oxides' values were calculated beforehand in the DFT code, with the same PAW files. A threshold shift is the vacuum step of a blank, which is the same stack with a layer of HfO₂, less this stack's.", "check_against_measurements": "This method missed its check: for six elements, differences between mean shifts were 0.32 V off, where 0.25 was allowed and predicting no change gives 0.44. That supports a large change's direction, and not its size. The other quantities are unchecked. No measured shift was compared for Ga. No measured shift was compared for Na.", "limits": "There is no silicon channel, gate metal or fixed charge, and the layer was put at the interface by hand. The potentials have no explicit long-range electrostatics. PET-MAD's energies favour large dipoles more than r²SCAN's do, so it probably exaggerates differences between layers. The slab's free faces can set its gap. The melt's height is fixed by an assumed volume for each oxide, which the added thickness mostly repeats.", "note": "This is one small glass. Its step scatters from glass to glass by 0.6 to 1.2 V, depending on the layer, so only the mean of many is a prediction. A state's shares are as the DFT code divides it among the atoms, and another division would give other shares.", "zero_of_the_shifts": "The blank only adds HfO₂ to HfO₂, which should shift nothing, yet its vacuum step lies 0.26 ± 0.05 V from that of the stack with no layer, for an unknown cause. So the zero of these shifts is unsure by about that much, and those from the blank were mostly more negative than the measured ones.", "threshold_shift_of_all_cells_V": {"mean": -1.174, "standard_error": 0.081, "cells": 125, "mean_from_the_stack_with_no_layer": -0.91}, "r2SCAN": {"vacuum_step_hafnia_less_silica_eV": -0.31, "slab_gap_eV": 4.026, "highest_filled_state_shares": {"O": 0.95, "Si": 0.0, "Hf": 0.05, "Na": 0.0, "Ga": 0.0}, "lowest_empty_state_shares": {"O": 0.61, "Si": 0.17, "Hf": 0.08, "Na": 0.07, "Ga": 0.08}, "threshold_shift_V": -0.574, "largest_force_left_eV_per_angstrom": 0.114, "dopants": {"Ga": {"effective_coordination_number": 3.88, "oxygen_bond_angstrom": 1.844, "share_of_its_oxygens_on_Si": 0.5, "share_of_its_oxygens_on_Hf": 0.5}, "Na": {"effective_coordination_number": 4.26, "oxygen_bond_angstrom": 2.407, "share_of_its_oxygens_on_Si": 0.27, "share_of_its_oxygens_on_Hf": 0.8}}, "Si_O_Si_bridges": 46, "oxygens_on_one_Si": 5, "O_O_bonds": 0}, "structure_from_the_learned_potentials": {"cell_angstrom": [10.5, 10.5, 28.0], "elements": "O Si O O O O Si O O O Si O O Si O O Si Si Si O O Si O O O Si Si O Si O O O Si O O Si Si O O Si O Si O Si O O O O Si Si O O Si O O Si O O Si O O O O O O O Si O O O Si O O O Hf O O O O O Hf O O Hf O O Hf O O O Hf O O O Hf O O O Hf O Hf O O O O O O O O O O O Hf O O Hf Hf Hf O O Hf O O Hf Hf Hf Hf Hf Hf Hf O O O Hf Hf Hf O O O O O O Hf O O O Na Na Na O Na O O Ga Ga O Na Na", "tags": "01001000101100110111010010110011010010011000100000010010000101110110111111221222111211221221211221211122211212222211212222212122211111112111121211111111111111", "positions_angstrom": [[7.891, 5.193, 6.314], [9.352, 1.777, 10.37], [6.822, 0.282, 8.043], [1.609, 0.13, 7.994], [1.853, 1.955, 10.232], [0.536, 1.276, 5.872], [8.693, 3.921, 6.978], [8.406, 7.182, 8.015], [1.627, 9.957, 10.441], [0.491, 7.145, 7.907], [8.682, 4.696, 10.083], [7.82, 1.708, 9.866], [2.058, 3.404, 5.364], [9.74, 7.282, 8.953], [9.525, 6.102, 10.097], [7.086, 9.177, 9.983], [4.563, 2.6, 8.252], [2.289, 8.078, 12.738], [2.127, 5.214, 11.47], [7.229, 4.95, 10.78], [5.439, 8.671, 7.747], [10.468, 9.526, 11.138], [3.94, 5.146, 5.225], [1.858, 6.798, 5.634], [2.454, 5.456, 9.872], [4.308, 0.776, 5.924], [6.065, 6.042, 11.363], [0.796, 8.607, 12.308], [6.03, 9.64, 8.897], [7.02, 7.79, 5.841], [3.45, 9.064, 11.969], [4.003, 1.504, 11.951], [7.302, 1.797, 8.309], [10.035, 8.631, 9.797], [4.41, 7.724, 5.479], [0.564, 7.515, 6.311], [7.297, 8.962, 11.596], [9.622, 7.086, 5.683], [4.414, 2.258, 5.175], [3.192, 2.487, 10.991], [9.997, 0.672, 11.355], [1.221, 1.483, 8.796], [6.127, 2.892, 8.35], [3.434, 6.524, 5.961], [5.494, 5.524, 12.808], [3.928, 3.719, 7.298], [5.436, 10.142, 5.566], [4.317, 1.161, 7.515], [8.194, 6.815, 6.434], [3.628, 3.622, 5.709], [8.135, 2.38, 7.026], [2.484, 8.162, 14.321], [0.884, 2.815, 6.293], [3.536, 6.479, 7.571], [10.122, 1.543, 8.981], [1.424, 10.497, 6.372], [8.848, 4.271, 8.538], [2.868, 0.084, 5.636], [5.616, 8.594, 6.13], [9.346, 3.374, 10.967], [0.703, 9.109, 6.053], [6.891, 7.383, 11.705], [8.19, 7.008, 17.362], [4.57, 10.018, 9.774], [10.112, 3.799, 6.204], [4.138, 2.845, 9.752], [3.568, 6.462, 9.221], [1.507, 2.741, 7.809], [4.977, 6.21, 10.104], [8.877, 9.098, 11.946], [3.129, 9.357, 10.288], [3.035, 7.941, 9.575], [6.308, 9.935, 12.434], [9.126, 5.639, 13.737], [10.182, 0.509, 21.296], [8.434, 9.893, 21.009], [8.356, 1.397, 16.563], [6.682, 9.571, 22.821], [8.433, 7.17, 20.817], [8.43, 1.92, 20.809], [7.518, 3.164, 15.765], [9.226, 4.748, 16.403], [0.549, 3.424, 14.633], [4.931, 8.424, 22.398], [10.193, 5.638, 19.177], [4.728, 6.473, 16.276], [1.43, 8.426, 22.401], [1.43, 4.647, 21.011], [0.632, 4.986, 11.955], [4.931, 9.894, 21.006], [8.431, 3.171, 22.395], [2.526, 8.21, 17.761], [8.432, 4.645, 21.009], [3.214, 5.876, 19.115], [8.39, 5.308, 18.296], [3.182, 1.878, 22.765], [3.186, 7.13, 22.774], [1.246, 6.007, 16.767], [6.681, 5.759, 21.3], [3.067, 0.321, 19.154], [1.372, 6.737, 18.701], [4.048, 0.274, 14.42], [4.929, 4.646, 21.01], [6.678, 7.131, 22.769], [6.68, 1.879, 22.763], [10.416, 2.925, 17.98], [6.948, 5.074, 15.435], [4.927, 7.171, 20.814], [7.575, 3.453, 17.978], [4.929, 1.92, 20.809], [10.178, 1.877, 22.768], [1.431, 9.895, 21.008], [3.181, 0.509, 21.294], [1.428, 7.173, 20.819], [6.515, 5.804, 19.078], [5.053, 10.402, 18.723], [8.433, 8.423, 22.4], [8.471, 6.645, 15.405], [3.18, 9.572, 22.821], [1.428, 1.922, 20.811], [4.93, 3.171, 22.395], [10.183, 9.57, 22.825], [10.178, 7.128, 22.777], [0.739, 3.98, 16.499], [10.181, 5.761, 21.303], [1.282, 9.956, 18.425], [1.429, 3.173, 22.397], [6.683, 0.508, 21.293], [3.18, 5.761, 21.302], [8.721, 1.832, 18.444], [4.827, 0.714, 17.002], [2.556, 2.95, 16.571], [10.029, 7.978, 15.28], [3.995, 1.817, 15.679], [1.359, 8.083, 15.955], [4.9, 6.688, 18.233], [6.68, 4.319, 22.823], [5.434, 8.588, 18.185], [6.883, 0.54, 19.154], [5.617, 2.757, 15.186], [6.866, 7.622, 14.701], [10.18, 4.318, 22.825], [9.838, 3.959, 13.229], [3.179, 4.319, 22.825], [8.257, 2.907, 13.911], [2.945, 3.845, 11.854], [9.505, 10.356, 15.359], [2.277, 2.834, 18.974], [8.4, 8.66, 18.966], [2.63, 6.583, 12.23], [6.035, 3.201, 12.866], [1.108, 10.038, 16.47], [0.164, 8.332, 18.563], [5.704, 6.174, 14.678], [4.601, 10.474, 12.74], [10.147, 0.452, 19.131], [5.284, 9.048, 15.709], [9.686, 7.008, 12.225]]}, "structure_after_r2SCAN": {"cell_angstrom": [10.5, 10.5, 28.0], "elements": "O Si O O O O Si O O O Si O O Si O O Si Si Si O O Si O O O Si Si O Si O O O Si O O Si Si O O Si O Si O Si O O O O Si Si O O Si O O Si O O Si O O O O O O O Si O O O Si O O O Hf O O O O O Hf O O Hf O O Hf O O O Hf O O O Hf O O O Hf O Hf O O O O O O O O O O O Hf O O Hf Hf Hf O O Hf O O Hf Hf Hf Hf Hf Hf Hf O O O Hf Hf Hf O O O O O O Hf O O O Na Na Na O Na O O Ga Ga O Na Na", "tags": "01001000101100110111010010110011010010011000100000010010000101110110111111221222111211221221211221211122211212222211212222212122211111112111121211111111111111", "positions_angstrom": [[7.891, 5.193, 6.314], [9.348, 1.701, 10.339], [6.822, 0.282, 8.043], [1.609, 0.13, 7.994], [1.835, 1.932, 10.24], [0.536, 1.276, 5.872], [8.693, 3.921, 6.978], [8.406, 7.182, 8.015], [1.653, 9.915, 10.428], [0.491, 7.145, 7.907], [8.737, 4.679, 10.079], [7.81, 1.674, 9.863], [2.058, 3.404, 5.364], [9.74, 7.282, 8.953], [9.551, 6.104, 10.101], [7.106, 9.146, 9.952], [4.563, 2.6, 8.252], [2.348, 7.958, 12.67], [2.172, 5.095, 11.379], [7.255, 4.869, 10.696], [5.439, 8.671, 7.747], [10.515, 9.465, 11.116], [3.94, 5.146, 5.225], [1.858, 6.798, 5.634], [2.507, 5.338, 9.786], [4.308, 0.776, 5.924], [6.089, 5.938, 11.27], [0.86, 8.554, 12.285], [6.03, 9.64, 8.897], [7.02, 7.79, 5.841], [3.496, 8.933, 11.896], [3.992, 1.374, 11.928], [7.302, 1.797, 8.309], [10.046, 8.646, 9.75], [4.41, 7.724, 5.479], [0.564, 7.515, 6.311], [7.343, 8.852, 11.552], [9.622, 7.086, 5.683], [4.414, 2.258, 5.175], [3.207, 2.399, 11.0], [10.003, 0.598, 11.318], [1.221, 1.483, 8.796], [6.127, 2.892, 8.35], [3.434, 6.524, 5.961], [5.497, 5.326, 12.651], [3.928, 3.719, 7.298], [5.436, 10.142, 5.566], [4.317, 1.161, 7.515], [8.194, 6.815, 6.434], [3.628, 3.622, 5.709], [8.135, 2.38, 7.026], [2.581, 7.875, 14.238], [0.884, 2.815, 6.293], [3.536, 6.479, 7.571], [10.116, 1.503, 8.946], [1.424, 10.497, 6.372], [8.848, 4.271, 8.538], [2.868, 0.084, 5.636], [5.616, 8.594, 6.13], [9.383, 3.302, 10.888], [0.703, 9.109, 6.053], [6.895, 7.288, 11.624], [8.364, 6.434, 17.16], [4.573, 9.985, 9.762], [10.112, 3.799, 6.204], [4.148, 2.748, 9.756], [3.585, 6.408, 9.198], [1.507, 2.741, 7.809], [5.012, 6.153, 10.017], [8.923, 8.983, 11.922], [3.14, 9.292, 10.258], [3.027, 7.88, 9.546], [6.372, 9.824, 12.408], [9.083, 5.264, 13.458], [10.368, -0.12, 20.955], [8.621, 9.264, 20.668], [8.502, 0.865, 16.205], [6.869, 8.942, 22.48], [8.62, 6.54, 20.476], [8.616, 1.29, 20.469], [7.663, 2.668, 15.495], [9.325, 4.215, 16.091], [0.748, 3.04, 14.352], [5.118, 7.794, 22.057], [10.412, 5.046, 18.843], [4.78, 5.91, 16.074], [1.617, 7.796, 22.061], [1.617, 4.017, 20.671], [0.679, 4.831, 11.813], [5.118, 9.265, 20.666], [8.617, 2.541, 22.055], [2.723, 7.687, 17.525], [8.619, 4.015, 20.669], [3.381, 5.259, 18.797], [8.57, 4.707, 18.035], [3.369, 1.249, 22.424], [3.373, 6.5, 22.433], [1.373, 5.502, 16.438], [6.868, 5.129, 20.96], [3.261, -0.241, 18.832], [1.572, 6.169, 18.381], [3.965, -0.088, 14.276], [5.116, 4.016, 20.67], [6.865, 6.501, 22.428], [6.867, 1.249, 22.423], [10.513, 2.391, 17.69], [7.028, 4.588, 15.153], [5.114, 6.541, 20.473], [7.718, 2.869, 17.679], [5.116, 1.29, 20.469], [10.364, 1.248, 22.428], [1.617, 9.266, 20.668], [3.368, -0.12, 20.954], [1.615, 6.543, 20.478], [6.679, 5.2, 18.772], [5.246, 9.866, 18.397], [8.619, 7.793, 22.059], [8.506, 6.184, 15.2], [3.367, 8.942, 22.481], [1.614, 1.293, 20.471], [5.116, 2.541, 22.055], [10.37, 8.94, 22.484], [10.365, 6.498, 22.437], [0.872, 3.485, 16.241], [10.367, 5.131, 20.963], [1.476, 9.417, 18.143], [1.616, 2.543, 22.057], [6.87, -0.122, 20.953], [3.367, 5.131, 20.962], [8.858, 1.222, 18.103], [5.036, 0.281, 16.732], [2.681, 2.509, 16.394], [10.077, 7.508, 14.933], [4.141, 1.432, 15.493], [1.339, 7.604, 15.78], [5.066, 6.15, 18.006], [6.867, 3.689, 22.482], [5.592, 8.055, 17.855], [7.096, -0.054, 18.815], [5.764, 2.288, 14.88], [6.903, 7.206, 14.593], [10.367, 3.688, 22.485], [9.956, 3.648, 13.039], [3.366, 3.689, 22.484], [8.425, 2.499, 13.632], [3.012, 3.769, 11.835], [9.652, 9.922, 14.866], [2.406, 2.366, 18.709], [8.622, 8.13, 18.607], [2.637, 6.49, 12.083], [6.269, 3.06, 12.686], [1.23, 9.581, 16.221], [0.348, 7.739, 18.018], [5.758, 5.739, 14.518], [4.657, 10.336, 12.637], [10.293, -0.167, 18.804], [5.148, 8.554, 15.454], [9.826, 6.911, 12.339]]}, "run_times": ["melt and quench of 2 cells with the learned potential PET-MAD, 64 runs (158 atoms): 2,685 to 6,241 s each on 4 vCPUs (AMD EPYC, Intel Xeon).", "r²SCAN relaxation, 125 runs (158 atoms): 138 to 780 s each on 16 vCPUs (AMD EPYC, Intel Xeon).", "HSE06 single point, 4 runs (158 atoms): 514 to 1,085 s each on 16 vCPUs (AMD EPYC, Intel Xeon)."]}